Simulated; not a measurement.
{"material": "amorphous SiO₂/largely crystalline HfO₂ with an oxide layer of 50% Rb and 50% Zr", "family": "dipole layers between amorphous silica and largely crystalline hafnia", "design": {"dopant": "Rb", "codopant": "Zr", "share": 50}, "added_cations_1e14_per_cm2": {"Rb": 3.63, "Zr": 3.63}, "method": "Learned potentials made this structure. NEP89 quenched the two films, and PET-MAD relaxed them, and then, with every mass set to 25 u, melted the middle of the stack at 5000 K, held it at 3200 K for 4.5 ps, cooled it to 1400 K in 9 ps and then to 100 K, and relaxed it. r²SCAN at 500 eV (PAW, Γ point, dipole correction) then relaxed it for up to 12 steps, towards 0.12 eV/Å. Atoms tagged 0 stayed where the potentials put them, and those tagged 2 moved as one body. The undoped stacks' and crystalline oxides' values were calculated beforehand in the DFT code, with the same PAW files. A threshold shift is the vacuum step of a blank, which is the same stack with a layer of HfO₂, less this stack's.", "check_against_measurements": "This method missed its check: for six elements, differences between mean shifts were 0.32 V off, where 0.25 was allowed and predicting no change gives 0.44. That supports a large change's direction, and not its size. The other quantities are unchecked. No measured shift was compared for Rb. No measured shift was compared for Zr.", "limits": "There is no silicon channel, gate metal or fixed charge, and the layer was put at the interface by hand. The potentials have no explicit long-range electrostatics. PET-MAD's energies favour large dipoles more than r²SCAN's do, so it probably exaggerates differences between layers. The slab's free faces can set its gap. The melt's height is fixed by an assumed volume for each oxide, which the added thickness mostly repeats.", "note": "This is one small glass. Its step scatters from glass to glass by 0.6 to 1.2 V, depending on the layer, so only the mean of many is a prediction. A state's shares are as the DFT code divides it among the atoms, and another division would give other shares.", "zero_of_the_shifts": "The blank only adds HfO₂ to HfO₂, which should shift nothing, yet its vacuum step lies 0.26 ± 0.05 V from that of the stack with no layer, for an unknown cause. So the zero of these shifts is unsure by about that much, and those from the blank were mostly more negative than the measured ones.", "threshold_shift_of_all_cells_V": {"mean": -1.13, "standard_error": 0.084, "cells": 127, "mean_from_the_stack_with_no_layer": -0.869}, "r2SCAN": {"vacuum_step_hafnia_less_silica_eV": -1.126, "slab_gap_eV": 3.638, "highest_filled_state_shares": {"O": 0.94, "Si": 0.06, "Hf": 0.0, "Zr": 0.0, "Rb": 0.0}, "lowest_empty_state_shares": {"O": 0.39, "Si": 0.0, "Hf": 0.61, "Zr": 0.0, "Rb": 0.0}, "threshold_shift_V": -0.779, "largest_force_left_eV_per_angstrom": 1.038, "dopants": {"Rb": {"effective_coordination_number": 7.36, "oxygen_bond_angstrom": 2.992, "share_of_its_oxygens_on_Si": 0.67, "share_of_its_oxygens_on_Hf": 0.3}, "Zr": {"effective_coordination_number": 4.92, "oxygen_bond_angstrom": 2.054, "share_of_its_oxygens_on_Si": 0.28, "share_of_its_oxygens_on_Hf": 0.67}}, "Si_O_Si_bridges": 44, "oxygens_on_one_Si": 8, "O_O_bonds": 0}, "structure_from_the_learned_potentials": {"cell_angstrom": [10.5, 10.5, 29.0], "elements": "O O O O O Si O Si O O O O Si O Si O Si O Si O O O O Si O Si Si Si O Si O O O Si O Si Si O Si Si O O Si O O Si O Si O O O O O O O Si Si O O O O Si O O O O O O Si O O Si O Hf O O O O Hf Hf O O Hf O O Hf O O Hf O Hf O O O O O Hf O Hf O O O O O O O Hf O O O Hf Hf Hf O O Hf O Hf Hf O O O Hf Hf Hf O O O O O O Hf Hf Hf O O Hf O O O O O O Hf O O Zr O O O Zr Rb O O Rb Zr Rb O O Zr O Rb", "tags": "000101110101011001100000000101101110000000101101110011000101111110111101122221211211221121212222121122221221211221121212221111222112111211111212111111111111111111", "positions_angstrom": [[1.98, 3.914, 7.815], [7.871, 2.614, 7.932], [5.545, 5.747, 6.436], [4.244, 7.284, 9.054], [4.013, 0.08, 5.856], [1.323, 1.198, 11.979], [2.869, 3.52, 10.092], [1.776, 4.055, 11.135], [9.98, 6.447, 5.055], [8.608, 1.759, 12.461], [4.756, 4.007, 8.204], [6.068, 0.534, 11.799], [0.583, 4.335, 8.544], [6.165, 8.793, 10.337], [3.018, 7.642, 10.092], [0.914, 9.46, 8.794], [7.845, 2.907, 6.317], [1.086, 2.831, 11.99], [2.195, 10.352, 9.376], [8.814, 4.104, 5.796], [8.344, 1.584, 5.482], [6.611, 7.559, 8.114], [1.002, 4.284, 5.401], [5.262, 9.753, 6.472], [1.362, 9.98, 6.28], [8.335, 0.04, 6.004], [10.143, 5.045, 5.895], [8.983, 0.531, 11.483], [5.351, 8.254, 5.849], [8.855, 5.824, 13.693], [0.007, 0.217, 11.902], [2.798, 0.661, 8.108], [8.886, 4.317, 12.983], [6.527, 9.485, 11.763], [2.044, 0.69, 13.307], [9.176, 7.733, 5.693], [5.084, 4.227, 6.635], [10.095, 8.07, 6.99], [2.203, 3.553, 6.226], [0.196, 9.522, 7.345], [6.27, 3.27, 6.067], [4.989, 9.603, 8.06], [5.446, 2.006, 12.06], [9.394, 0.018, 7.259], [8.853, 1.035, 9.932], [4.437, 3.78, 9.822], [2.123, 1.965, 5.922], [4.033, 5.786, 12.054], [8.185, 9.647, 11.724], [4.817, 5.044, 10.803], [6.756, 10.362, 6.344], [8.835, 9.25, 5.075], [3.632, 7.277, 11.578], [7.908, 5.864, 15.04], [10.26, 2.956, 8.717], [2.582, 0.539, 6.509], [6.294, 7.138, 6.566], [3.145, 9.294, 10.112], [7.734, 7.048, 5.885], [4.817, 5.946, 13.443], [8.286, 3.501, 10.476], [8.074, 3.258, 12.107], [10.331, 6.328, 13.931], [1.578, 7.115, 9.896], [1.935, 0.956, 10.503], [10.331, 5.324, 7.497], [5.081, 2.455, 10.511], [0.677, 4.752, 10.128], [8.8, 2.52, 9.265], [4.436, 1.86, 13.314], [3.7, 4.014, 5.818], [5.462, 8.346, 8.979], [6.466, 10.065, 18.039], [1.804, 7.393, 22.418], [5.302, 0.71, 23.945], [0.054, 1.024, 22.119], [5.301, 3.518, 23.883], [1.743, 5.016, 20.08], [8.805, 2.143, 22.413], [5.169, 1.166, 18.595], [3.274, 0.104, 18.73], [1.802, 0.711, 23.94], [3.548, 3.941, 19.815], [8.681, 0.568, 16.599], [5.305, 8.771, 23.891], [5.305, 7.394, 22.422], [0.02, 5.205, 18.221], [2.172, 1.448, 16.187], [3.555, 10.059, 23.517], [1.828, 7.956, 20.079], [0.056, 10.061, 23.515], [7.072, 2.14, 18.402], [3.553, 1.025, 22.125], [8.804, 5.958, 23.943], [5.299, 5.957, 23.945], [7.058, 8.802, 21.94], [1.88, 1.489, 18.155], [0.054, 6.277, 22.123], [3.602, 7.691, 16.173], [5.287, 7.61, 20.211], [1.802, 5.957, 23.938], [3.553, 6.278, 22.123], [1.8, 3.518, 23.878], [7.053, 6.278, 22.13], [3.643, 2.641, 18.268], [3.547, 3.547, 21.928], [0.051, 4.807, 23.507], [5.337, 10.226, 20.169], [0.053, 8.798, 21.937], [8.79, 4.908, 20.125], [0.082, 3.789, 19.815], [3.55, 4.807, 23.509], [5.302, 2.143, 22.416], [8.889, 2.398, 20.246], [2.559, 4.99, 12.227], [7.055, 10.06, 23.521], [8.657, 10.142, 19.721], [1.802, 2.142, 22.409], [6.969, 8.983, 19.775], [1.807, 8.769, 23.886], [8.802, 3.519, 23.882], [0.049, 3.548, 21.924], [5.454, 6.284, 18.352], [7.056, 3.676, 19.78], [10.391, 8.986, 19.808], [0.455, 0.056, 18.7], [7.052, 3.552, 21.93], [7.054, 1.028, 22.131], [8.805, 8.77, 23.895], [1.909, 6.802, 16.51], [7.12, 7.556, 18.348], [7.052, 4.808, 23.514], [9.008, 1.215, 18.452], [3.734, 8.999, 19.85], [8.768, 7.648, 20.311], [8.808, 0.712, 23.942], [1.636, 6.411, 18.493], [1.786, 2.436, 20.174], [5.283, 2.412, 20.269], [7.135, 5.03, 18.172], [0.043, 2.55, 18.148], [3.562, 8.801, 21.935], [10.36, 7.711, 18.3], [8.805, 7.397, 22.423], [3.907, 8.036, 18.085], [6.514, 3.171, 12.492], [3.458, 0.786, 14.804], [5.97, 8.664, 12.988], [5.374, 4.9, 19.937], [5.099, 0.966, 16.266], [8.744, 6.27, 18.67], [1.311, 4.271, 14.921], [7.012, 8.684, 15.414], [5.21, 6.569, 16.24], [1.199, 8.199, 12.603], [6.441, 7.051, 14.198], [9.192, 7.082, 9.983], [7.884, 6.76, 12.751], [3.497, 5.478, 18.368], [6.857, 10.424, 16.134], [3.463, 9.296, 15.063], [10.069, 8.562, 15.628]]}, "structure_after_r2SCAN": {"cell_angstrom": [10.5, 10.5, 29.0], "elements": "O O O O O Si O Si O O O O Si O Si O Si O Si O O O O Si O Si Si Si O Si O O O Si O Si Si O Si Si O O Si O O Si O Si O O O O O O O Si Si O O O O Si O O O O O O Si O O Si O Hf O O O O Hf Hf O O Hf O O Hf O O Hf O Hf O O O O O Hf O Hf O O O O O O O Hf O O O Hf Hf Hf O O Hf O Hf Hf O O O Hf Hf Hf O O O O O O Hf Hf Hf O O Hf O O O O O O Hf O O Zr O O O Zr Rb O O Rb Zr Rb O O Zr O Rb", "tags": "000101110101011001100000000101101110000000101101110011000101111110111101122221211211221121212222121122221221211221121212221111222112111211111212111111111111111111", "positions_angstrom": [[1.98, 3.914, 7.815], [7.871, 2.614, 7.932], [5.545, 5.747, 6.436], [4.258, 7.129, 8.796], [4.013, 0.08, 5.856], [1.313, 0.999, 11.842], [2.907, 3.386, 10.086], [1.775, 3.869, 11.121], [9.98, 6.447, 5.055], [8.547, 1.532, 12.37], [4.756, 4.007, 8.204], [5.986, 0.428, 11.711], [0.583, 4.335, 8.544], [5.952, 8.573, 10.399], [2.91, 7.409, 9.68], [0.914, 9.46, 8.794], [7.845, 2.907, 6.317], [1.052, 2.622, 11.917], [2.242, 10.264, 9.312], [8.814, 4.104, 5.796], [8.344, 1.584, 5.482], [6.611, 7.559, 8.114], [1.002, 4.284, 5.401], [5.262, 9.753, 6.472], [1.362, 9.98, 6.28], [8.335, 0.04, 6.004], [10.143, 5.045, 5.895], [8.911, 0.394, 11.293], [5.351, 8.254, 5.849], [9.076, 5.558, 13.564], [-0.044, 0.107, 11.565], [2.798, 0.661, 8.108], [8.883, 3.979, 13.13], [6.45, 9.392, 11.694], [1.921, 0.247, 13.085], [9.176, 7.733, 5.693], [5.084, 4.227, 6.635], [10.095, 8.07, 6.99], [2.203, 3.553, 6.226], [0.196, 9.522, 7.345], [6.27, 3.27, 6.067], [4.989, 9.603, 8.06], [5.377, 1.925, 11.858], [9.394, 0.018, 7.259], [8.72, 0.975, 9.794], [4.453, 3.723, 9.779], [2.123, 1.965, 5.922], [3.888, 5.713, 11.945], [8.096, 9.517, 11.526], [4.832, 4.935, 10.835], [6.756, 10.362, 6.344], [8.835, 9.25, 5.075], [3.333, 7.034, 11.226], [8.448, 5.837, 15.066], [10.26, 2.956, 8.717], [2.582, 0.539, 6.509], [6.294, 7.138, 6.566], [3.113, 9.052, 9.886], [7.734, 7.048, 5.885], [4.581, 6.213, 13.317], [8.312, 3.426, 10.52], [8.05, 3.07, 12.124], [10.524, 6.042, 13.337], [1.528, 6.902, 9.236], [2.121, 0.837, 10.475], [10.331, 5.324, 7.497], [5.234, 2.399, 10.292], [0.705, 4.664, 10.165], [8.798, 2.502, 9.246], [4.14, 1.83, 12.855], [3.7, 4.014, 5.818], [5.387, 8.282, 8.925], [7.08, 9.975, 17.199], [1.975, 7.138, 21.534], [5.472, 0.455, 23.062], [0.224, 0.769, 21.236], [5.471, 3.262, 23.0], [1.93, 4.729, 19.159], [8.975, 1.888, 21.53], [5.389, 0.862, 17.742], [3.428, -0.256, 17.878], [1.972, 0.456, 23.057], [3.732, 3.605, 18.936], [8.97, 0.69, 15.661], [5.476, 8.516, 23.008], [5.476, 7.14, 21.539], [0.247, 4.886, 17.255], [2.268, 1.178, 15.553], [3.725, 9.804, 22.634], [1.979, 7.64, 19.26], [0.226, 9.806, 22.632], [7.222, 1.957, 17.53], [3.724, 0.77, 21.242], [8.975, 5.703, 23.06], [5.47, 5.702, 23.062], [7.228, 8.548, 21.057], [2.002, 1.135, 17.507], [0.224, 6.022, 21.24], [3.699, 7.092, 15.088], [5.464, 7.323, 19.357], [1.973, 5.702, 23.055], [3.724, 6.023, 21.24], [1.971, 3.263, 22.995], [7.224, 6.023, 21.247], [3.837, 2.258, 17.447], [3.718, 3.292, 21.045], [0.222, 4.552, 22.624], [5.534, 9.853, 19.134], [0.224, 8.543, 21.054], [8.951, 4.663, 19.032], [0.21, 3.585, 18.911], [3.72, 4.552, 22.626], [5.473, 1.888, 21.533], [9.018, 2.158, 19.392], [2.557, 4.764, 12.237], [7.226, 9.806, 22.638], [8.895, 9.881, 19.023], [1.973, 1.887, 21.526], [7.237, 8.689, 18.896], [1.978, 8.514, 23.003], [8.973, 3.264, 22.998], [0.219, 3.294, 21.041], [5.558, 6.013, 17.653], [7.215, 3.455, 18.906], [10.553, 8.607, 18.938], [0.564, -0.309, 17.79], [7.222, 3.297, 21.047], [7.224, 0.773, 21.248], [8.976, 8.515, 23.012], [2.057, 6.248, 15.586], [7.282, 7.292, 17.492], [7.222, 4.553, 22.631], [9.093, 0.923, 17.691], [3.864, 8.614, 18.904], [8.958, 7.35, 19.391], [8.979, 0.456, 23.059], [1.874, 6.116, 17.581], [1.97, 2.153, 19.35], [5.464, 2.104, 19.409], [7.157, 4.748, 17.299], [0.178, 2.23, 17.382], [3.733, 8.546, 21.052], [10.587, 7.394, 17.371], [8.976, 7.142, 21.54], [3.824, 7.523, 17.2], [6.481, 2.966, 12.482], [3.578, 0.442, 14.344], [6.017, 8.714, 13.082], [5.511, 4.618, 19.205], [5.358, 0.58, 15.52], [8.887, 5.955, 17.416], [1.138, 3.741, 14.712], [7.958, 8.535, 14.856], [5.608, 6.509, 15.612], [1.008, 8.037, 12.029], [6.814, 7.072, 14.134], [9.029, 6.82, 9.832], [7.92, 6.309, 12.67], [3.722, 5.027, 17.43], [7.287, 10.311, 15.26], [3.393, 8.948, 14.574], [10.826, 8.926, 15.095]]}, "run_times": ["melt and quench of 2 cells with the learned potential PET-MAD, 64 runs (162 atoms): 2,123 to 4,220 s each on 4 vCPUs (AMD EPYC, Intel Xeon).", "r²SCAN relaxation, 127 runs (162 atoms): 100 to 1,238 s each on 16 vCPUs (AMD EPYC, Intel Xeon).", "HSE06 single point, 4 runs (162 atoms): 411 to 592 s each on 16 vCPUs (AMD EPYC)."]}